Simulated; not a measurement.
{"formula": "CaSiO3", "space_group": "P-1", "property": "point defect", "of": {"defect": "Li on Ca's site", "site": ["Ca", "2i", 0.4098, 0.768, 0.3525]}, "method": {"name": "DD-RSH-CAM supercell at one k-point, with the atoms relaxed from where r²SCAN left them after a search in PBEsol, and corrected for its size, with r²SCAN's changes of energy in a larger supercell of 180 atoms", "program": "VASP 6.6.1, with our DFT code for the band gap and the permittivities, and pydefect 0.10.1 for the correction", "known_error": "Four deep acceptors' levels were 0.4 to 1.2 eV deeper than measured; those tests had no larger supercell and no relaxation in the hybrid."}, "notes": ["This Li has no valence electron left to give once the defect's charge is −1, so at +1 the further holes are on the host's atoms, some of which may have formed a new bond. Only the nearest neighbours are listed, so longer bonds may be left out. An element's sites are numbered in the order in which the structure lists them.", "In our tests on nine oxides of Zn, Cd or main-group metals, DD-RSH-CAM's gap was always wider than the measured one, by 0.7 eV on average. So this gap may be too wide, and levels may lie nearer one edge or both than is given.", "The remaining notes are on the crystal's structure and ground state.", "A real form can lie above another if it is made at high pressure or temperature. DFT can also misrank two forms, as r²SCAN puts rutile above anatase, and hcp Co above bcc.", "The gap in r²SCAN is typically 20 to 30% too narrow, by our tests."], "caution": "Some of these results are doubtful; see the notes after them.", "values": {"host_band_gap_eV": 8.87, "stable_charges": [1, -1], "transition_levels": [{"charges": "+1/-1", "above_valence_band_eV": 2.56, "below_conduction_band_eV": 6.31}]}, "structure": {"cell": {"a": 6.654, "b": 6.696, "c": 9.274, "alpha": 69.76, "beta": 83.46, "gamma": 75.98}, "sites": [["Ca", "2i", 0.074, 0.4217, 0.3353], ["Ca", "2i", 0.2378, 0.2553, 0.0006], ["Ca", "2i", 0.4098, 0.768, 0.3525], ["Si", "2i", 0.0432, 0.0218, 0.6986], ["Si", "2i", 0.2704, 0.7737, 0.9844], ["Si", "2i", 0.3929, 0.6609, 0.7063], ["O", "2i", 0.0428, 0.7306, 0.4037], ["O", "2i", 0.1282, 0.6002, 0.0602], ["O", "2i", 0.1367, 0.0044, 0.8627], ["O", "2i", 0.1394, 0.1107, 0.2641], ["O", "2i", 0.2454, 0.9011, 0.6133], ["O", "2i", 0.2677, 0.471, 0.7432], ["O", "2i", 0.3858, 0.8434, 0.0947], ["O", "2i", 0.4124, 0.3836, 0.4058], ["O", "2i", 0.4537, 0.6899, 0.8648]], "relaxed_in": "r²SCAN", "starting_structure": "a measured one from the Crystallography Open Database"}, "ground_state": {"method": "r²SCAN", "program": "our DFT code", "energy_above_hull_meV_per_atom": 14, "magnetic_order": "none"}, "notes_on_the_results": {"notes": ["Charges from +1 to −1 were calculated, in a supercell of 90 atoms whose images lie 10.5 Å apart. There, at one mean-value k-point, away from Γ, VASP relaxed 128 defect structures with PBEsol, and then, with r²SCAN, the best at each charge that the defect held. A relaxation stops, often at its first step in the second functional, once it is predicted to gain under 4 meV more in the first or 8 meV in the second, and that gain is counted. One that runs out of steps may have up to 50 meV left. The size correction (after Kumagai and Oba) uses a static permittivity of 7.9 to 9.8 by axis. Each of three sites of Ca had its own search through the charges. The numbers here are for the site Ca3, on which the defect costs least in r²SCAN, to within 0.05 eV, at a charge of 0.", "VASP then relaxed the perfect cell and four of the defect's structures in DD-RSH-CAM, on the same lattice. The perfect cell's atoms moved by up to 0.07 Å, which gained 0.61 eV, and the defect's structures were given the same moves beforehand. The valence-band top is the perfect cell's highest level, moved by r²SCAN's step from its k-point to the true top. The gap of 8.87 eV is DD-RSH-CAM's by our DFT code on r²SCAN's structure, plus the 0.01 eV by which relaxing widened it at the cell's k-point. DD-RSH-CAM's share of exact exchange falls from 100% at short range to 36% at long range, which is the inverse of the crystal's electronic permittivity, and is half way between at 0.3 Å.", "With r²SCAN, VASP also relaxed the states that are stable or nearly so in a larger supercell, of 180 atoms whose images lie 13.3 Å apart, and corrected them likewise. That changed their energies by +0.05 eV at +1, 0.00 eV at 0 and 0.00 eV at −1. DD-RSH-CAM wasn't run in that cell, and its energies at those charges are given the same changes.", "As the Fermi level rises through the gap, the defect's charge goes from +1 to −1. (+1/−1) lies 2.56 eV above the valence-band top and 6.31 eV below the conduction-band bottom. It takes more than one electron at once (negative U), and there the charge 0 lies 0.11 eV higher.", "Counting from the valence-band top, the study from r²SCAN's energies, in HSE06's gap of 6.6 eV, has (+1/0) unsettled at 0.10 eV; (0/−1) at 1.61 eV. That puts (0/−1) 4.98 eV below HSE06's conduction-band bottom. That study's energy at a charge of 0 isn't plain r²SCAN's, whose self-interaction tends to spread a carrier. The trapped hole's energy is taken from its orbital, as calculated in the same structure without that carrier.", "At a charge of −1, it has 4 O at 1.96 to 2.79 Å, where Ca had 6 O at 2.28 to 2.62 Å (of which 2 O are now 2.72 to 2.99 Å away), and lies 0.6 Å off the site. At a charge of +1, it has 4 O at 1.96 to 2.44 Å, where Ca had 6 O at 2.28 to 2.62 Å (of which 2 O are now 2.90 to 3.41 Å away), and lies 0.9 Å off the site, and 2 O atoms have moved 0.9 to 1.2 Å off their sites.", "The defect's own relaxation in DD-RSH-CAM gained 0.14 eV at +1, 0.88 eV at 0 and 0.03 eV at −1. With self-interaction taken out, the study in r²SCAN traps a hole 1.61 eV from the valence-band top, at a charge of 0. Methods can differ by half an eV or more on such a carrier, even on one structure.", "The following capture's numbers are only for information, and aren't settled, since one of its two states isn't counted as stable. At a charge of 0 the defect can capture an electron from the conduction-band bottom, which frees 6.42 eV. The atoms then move, by 2.3 amu^½ Å in mass-weighted distance, and give 1.63 eV to phonons, so the emission peaks at 4.79 eV. Of that relaxation, 0.40 eV is the correction for the cell's size, mostly for the ions' polarisation beyond it. The motion and its forces are only those within the cell. By the forces that set off that motion, the phonons' mean energy is 81 meV, and so the Huang–Rhys factor is 20. That makes the band 0.86 eV wide at half its height in the cold, and 0.89 eV at 300 K. The two states' parabolas cross 3.5 eV up, which is the classical barrier to capture without light. Any error in DD-RSH-CAM's gap passes into these energies. This capture is at the level (0/−1), 2.45 eV above the valence-band top and 6.42 eV below the conduction-band bottom. That isn't among the levels above, since the state at a charge of 0 misses being stable by 0.11 eV where it comes nearest. In that state, with one unpaired electron and 86% of the atoms' spin on one O, it has 4 O at 1.95 to 2.50 Å, where Ca had 6 O at 2.28 to 2.62 Å (of which 2 O are now 3.02 to 3.12 Å away), and lies 0.7 Å off the site.", "The levels on the other sites are only for information, and are from r²SCAN's energies in the first supercell, counted from HSE06's valence-band top. On Ca2 it costs 0.47 eV more in mid-gap, and has (+1/0) unsettled at 0.06 eV; (0/−1) at 1.76 eV. On Ca1 it costs 0.50 eV more in mid-gap, and has (+1/0) at 1.01 eV; (0/−1) at 1.06 eV.", "The remaining notes are on the crystal's structure and ground state.", "The crystal lies 14 meV per atom above another structure of this formula, a measured one (COD 9005777) in space group P-1 too but with its atoms arranged differently."]}, "run_times": {"this_property": ["Our DFT code, r²SCAN DFPT permittivity and Born charges with their ground state (30 atoms, 32 k-points, further k-points of its own for the field's response): 17 s on 16 vCPUs (AMD EPYC).", "Our DFT code, RPA@r²SCAN dielectric matrix at one q-point with its ground state (30 atoms, 2 k-points, 1,568 empty bands, 150 eV screening cutoff): 45 s on 16 vCPUs (AMD EPYC).", "Our DFT code, DD-RSH-CAM single point (30 atoms, 18 k-points): 2.1 min on 16 vCPUs (AMD EPYC).", "Our DFT code, DD-RSH-CAM's screened stand-in single point with band energies (30 atoms, 18 k-points, bands at 6 k-points): 3.5 min on 16 vCPUs (AMD EPYC).", "Our DFT code, r²SCAN single point (30 atoms, 32 k-points): 10 s on 16 vCPUs (AMD EPYC).", "Our DFT code, HSE06 single point with band energies (30 atoms, 18 k-points, bands at 6 k-points): 2.8 min on 16 vCPUs (AMD EPYC).", "Our DFT code, r²SCAN single point with band energies (30 atoms, 60 k-points, bands at 4 k-points): 13 s on 16 vCPUs (AMD EPYC).", "Our DFT code, r²SCAN DFPT Γ-point phonons, permittivity and Born charges with their ground state (30 atoms, 32 k-points, further k-points of its own for the field's response): 1.9 min on 16 vCPUs (AMD EPYC).", "pydefect, finite-size charge corrections, 158 runs: 2 to 5 s each on 4 vCPUs, summing to 6.5 min.", "Its runs, timed or not, include those on the perfect crystal, and the semilocal search for the defect's structures."]}}